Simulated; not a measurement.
{"formula": "ZnS2O6F2", "space_group": "P-3", "property": "relaxed structure and formation energy", "method": {"name": "r²SCAN+rVV10", "program": "dft", "known_error": "On layered crystals in our tests, it missed measured formation enthalpies by 0.08 eV per atom and volumes by 1.9% on average. Its competing phases and elements may have used one too. Put on one zero, their energies agreed within 0.13 meV per atom in nine of ten, but about one magnetic run in fifty ended in another state."}, "notes": ["A learned potential took the relaxation's first steps, and DFT finished it. No distortion of lower symmetry was looked for, except any that an order of spins or orbitals brings, so the crystal may be unstable against one.", "The hull is built from a list of measured and predicted phases of these elements, in the same method. Most of those were relaxed by a learned potential and then loosely by DFT, which in a few left the potential's cell as it was.", "Our list of phases has no other structure of this formula, so none was compared.", "The gap in r²SCAN+rVV10 is typically 20 to 30% too narrow, by our tests."], "values": {"formation_energy_eV_per_atom": -1.688, "energy_above_hull_meV_per_atom": 0, "cohesive_energy_eV_per_atom": 4.12, "band_gap_eV": 5.92, "gap_is_direct": false, "least_direct_gap_eV": 6.66, "density_g_per_cm3": 3.1, "volume_Å3_per_atom": 12.81, "magnetic_order": "none", "dimensions_of_bonding": 2, "is_polar": false, "nearest_neighbours_Å": {"S–O": 1.45, "S–F": 1.56, "Zn–O": 2.07}, "neighbours": {"Zn": "6 O at 2.07 Å [ZnO₆ octahedron]", "S": "3 O at 1.45 Å and 1 F at 1.56 Å", "O": "1 S at 1.45 Å and 1 Zn at 2.07 Å (S–O–Zn 134°)", "F": "1 S at 1.56 Å"}, "lowest_mixture_of_other_formulas": [{"formula": "ZnSO4", "space_group": "Cmcm", "share_of_atoms": 0.545, "formation_energy_eV_per_atom": -1.619, "structure_is_by_analogy": true}, {"formula": "SO2F2", "space_group": "P4_12_12", "share_of_atoms": 0.455, "formation_energy_eV_per_atom": -1.669, "structure_is_from": "the Materials Project"}], "energy_above_that_mixture_meV_per_atom": -46}, "structure": {"cell": {"a": 4.936, "c": 6.68}, "sites": [["Zn", "1a", 0, 0, 0], ["S", "2d", "1/3", "2/3", 0.2323], ["O", "6g", 0.0656, 0.3668, 0.1819], ["F", "2d", "1/3", "2/3", 0.4653]], "relaxed_in": "r²SCAN+rVV10", "before_relaxation": {"source": "a calculated one from the Alexandria database", "space_group": "P-3", "cell": {"a": 5.095, "c": 7.108}, "sites": [["Zn", "1a", 0, 0, 0], ["S", "2d", "1/3", "2/3", 0.2201], ["O", "6g", 0.0811, 0.3685, 0.1732], ["F", "2d", "1/3", "2/3", 0.443]]}}, "notes_on_the_results": {"notes": ["Through its 6 O, Zn shares corners with 6 S. Through its 3 O and 1 F, S shares corners with 3 Zn.", "The strongest bonds, judged by their lengths, form layers, and the shortest contact between those is F–F at 2.89 Å.", "The formation energy is relative to hcp Zn, orthorhombic S₈, O₂ molecules and F₂ molecules.", "The ZnSO₄ in the mixture lies 5 meV per atom below a measured form, which is in space group Pnma (COD 9009831).", "No moments survive from a start with parallel spins.", "The band gap is indirect, from M to Γ. The least direct gap lies at Γ."]}, "run_times": {"relaxation_and_ground_state": ["The learned potential PET-MAD, first guess at the structure, which DFT may not use (11 atoms): 11 s on 4 vCPUs (Intel Xeon).", "r²SCAN+rVV10 single point (11 atoms, 81 k-points, spin-polarised): 9 s on 4 vCPUs (AMD EPYC).", "r²SCAN+rVV10 relaxation, 2 runs (11 atoms): 4 s (288 k-points, 2 steps) and 7 s (81 k-points, 9 steps) on 16 vCPUs (AMD EPYC).", "r²SCAN+rVV10 single point with band energies (11 atoms, 81 k-points, bands at 88 k-points): 4 s on 16 vCPUs (AMD EPYC).", "r²SCAN+rVV10 single point with band energies (11 atoms, 81 k-points, bands at 26 k-points): 8 s on 4 vCPUs (AMD EPYC).", "Together these used 5.9 vCPU-minutes."]}}